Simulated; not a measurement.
{"formula": "Cs2KSb2Cl9", "space_group": "P-3m1", "property": "Mössbauer parameters", "of": {"nucleus": "121Sb"}, "method": {"name": "r²SCAN+rVV10", "program": "dft", "known_error": "In our tests its isomer shifts missed 16 measured ones by 0.5 mm/s on average, and its quadrupole couplings missed 83 measured ones of various elements, three of them Sb's, by 10% in the median."}, "notes": ["The parameters are for atoms at rest. Velocities are for the γ ray of 37.13 keV. The coupling is eQVzz, for the ground level's tabulated quadrupole moment Q of −543 mb (Stone, IAEA, INDC(NDS)-0833, 2021).", "The isomer shift is against InSb, from the density at the nucleus by a straight line that is fitted to the measured shifts of 16 sites. In our tests that line put InSb itself at +0.47 mm/s, and not at zero. How well it ranks similar crystals hasn't been tested.", "Spin–orbit coupling is left out, which can move the gradients at and beside Sb. In our tests it moved some heavy elements' by next to nothing, and Bi's in Bi₂Se₃ by over half.", "The remaining notes are on the crystal's structure and ground state.", "The gap of a halide in r²SCAN+rVV10 is typically 25 to 35% too narrow, by our tests.", "With spin–orbit coupling a gap in r²SCAN+rVV10 is usually too narrow, so it needn't be nearer the real one than the gap without."], "structure": {"cell": {"a": 7.417, "c": 9.251}, "sites": [["Cs", "2d", "1/3", "2/3", 0.3332], ["K", "1a", 0, 0, 0], ["Sb", "2d", "1/3", "2/3", 0.8097], ["Cl", "3e", 0.5, 0, 0], ["Cl", "6i", 0.1685, 0.8315, 0.6637]], "relaxed_in": "r²SCAN+rVV10", "starting_structure": "a calculated one, made by putting other elements into a structure from the Materials Project or the Crystallography Open Database and relaxing it with the learned potential PET-OMat"}, "values": {"sites": {"Sb": {"isomer_shift_mm_per_s": -9.58, "quadrupole_coupling_mm_per_s": 2.04, "Vzz_1e21_V_per_m2": -4.66, "asymmetry": 0, "Vzz_axis": "along c"}}}, "ground_state": {"method": "r²SCAN+rVV10", "program": "dft", "energy_above_hull_meV_per_atom": 22, "magnetic_order": "none"}, "notes_on_the_results": {"notes": ["By Löwdin's projections, Sb's valence shell holds 1.92 s and 1.99 p electrons, of which the p orbital along the axis of Vzz holds 0.69 electrons, and the two across it 0.65 each on average. These counts move charge from anions to cations, so they compare only between sites with like neighbours, and to about 0.03 electron. In our tests an imbalance of under 0.2 electron followed the gradient poorly. In a few test crystals an s electron was worth about −19 mm/s of shift, and a p electron +1."]}, "run_times": {"this_property": ["r²SCAN+rVV10 single point with electric field gradients (14 atoms, 100 k-points): 27 s on 4 vCPUs (Intel Xeon).", "r²SCAN+rVV10 single point (14 atoms, 100 k-points): 33 s on 4 vCPUs (Intel Xeon).", "Together these used 4.0 vCPU-minutes."]}}